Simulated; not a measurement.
{"formula": "Ta2Ru5GaB2", "space_group": "P4/mbm", "property": "optical response and colour of a metal", "method": {"name": "r²SCAN", "program": "dft", "known_error": "In our tests on 21 metals, its reflectance near 633 nm missed the measured one by 4 percentage points in the median, but by 19 to 28 in copper, TiN and AuAl₂, and in an earlier test by 38 in VN."}, "notes": ["The spectrum is that of independent particles, without local fields or spin–orbit coupling. The free electrons' damping isn't calculated, but taken as 0.1 eV. The transitions between bands are smeared by 0.1 eV, and their lifetimes, which would smooth peaks and dips, are left out.", "A reflectance is a flat surface's at normal incidence, and the colour is that of its mirror reflection in daylight. They and ε are means over polarisations. The film is free-standing and has that mean ε, and the sunlight is AM1.5G. The sphere is far smaller than the wavelength, and a value for a range is a mean over photon energy.", "The lowest plasmon is taken as the first energy at which ε₁ rises through zero with an ε₂ under 2, or under 5 if that zero is sharp. The strongest peak of energy loss can lie far higher. Over 8 eV ε₁ often grazes zero, so the plasmon can be many eV wide, and another zero could have counted. Its energy hasn't been tested against measurement."], "values": {"unscreened_plasma_energy_of_free_electrons_eV": 3.44, "least_unscreened_plasma_energy_over_polarisations_eV": 1.78, "polarisation_of_plasmon_and_onset": "along c", "lowest_plasmon_eV": 14.94, "interband_onset_eV": null, "reflectance_percent": {"450 nm": 51, "550 nm": 52, "633 nm": 51, "650 nm": 51}, "permittivity_at_633_nm": {"ε1": 18, "ε2": 23}, "interband_ε2": {"0.5 eV": 38, "0.75 eV": 14, "1 eV": 11, "1.25 eV": 14, "1.5 eV": 18, "2 eV": 23, "3 eV": 23, "5 eV": 15}, "colour_CIELAB": {"L*": 77, "a*": -1, "b*": 1, "C*": 1}, "sunlight_absorbed_by_an_opaque_piece_percent": 48, "daylight_through_a_10_nm_film_percent": 17, "width_of_hyperbolic_range_eV": 0.07, "absorption_of_a_small_sphere_in_water_um2_per_um3": {"400 to 700 nm": 7.6, "700 to 1350 nm": 3.8}, "mean_interband_ε2_from_800_to_2500_nm": 16}, "structure": {"cell": {"a": 9.223, "c": 2.991}, "sites": [["Ta", "4g", 0.1765, 0.6765, 0], ["Ru", "2c", 0, 0.5, 0.5], ["Ru", "8j", 0.0698, 0.2149, 0.5], ["Ga", "2a", 0, 0, 0], ["B", "4g", 0.3749, 0.8749, 0]], "relaxed_in": "r²SCAN", "starting_structure": "a calculated one from the Alexandria database"}, "ground_state": {"method": "r²SCAN", "program": "dft", "energy_above_hull_meV_per_atom": 0, "magnetic_order": "none"}, "notes_on_the_results": {"notes": ["The free electrons' plasma energy is 3.44 eV (1.8 across c and 5.4 along c). The plasmon is given for light polarised along c, where the crystal conducts best. That polarisation's ε₁ first rises through zero at 1.04 eV, but with an ε₂ of 7.7 that is too damped to count as a plasmon. The lowest zero that is sharp, or has little loss, is the plasmon at 14.94 eV.", "Up to 8 eV, the mean ε₂ of the transitions between bands has a local peak of 24 at 2.2 eV. For light polarised along c, the ε₂ of the transitions between bands is already over 1 at 0.3 eV, the lowest energy that is looked at, so no onset is given. A clear window, in which it stays under 1 just above the plasmon, is looked for only where the plasmon lies under 5 eV.", "Between 0.5 and 5 eV, a small sphere of it in water absorbs with its most prominent peak at 0.98 eV, where its cross-section for each volume is 6.1 μm² per μm³ and ε is −3.8 + 7.2i for the polarisation that absorbs most. By 5 eV that cross-section has risen further, to 36. The sphere's plasmon needs ε₁ near −3.5 and a small ε₂.", "From 0.87 eV to 0.94 eV the crystal is hyperbolic: ε₁ is negative for one polarisation and positive for another, and in both larger in size than ε₂. The loss matters least at 0.92 eV, where ε is 18 + 13i across c and −8.8 + 6.9i along c. Its lower end is set by the positive ε₁, and just beyond it ε is 14 + 14i across c. Its upper end is set by the negative ε₁, and just beyond it ε is −6.2 + 7.0i along c."]}, "run_times": {"this_property": ["r²SCAN single point with independent-particle optics (20 atoms, 256 k-points, 280 bands, k·p interpolation between the k-points): 5.7 min on 4 vCPUs (Intel Xeon)."]}}